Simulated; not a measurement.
{"formula": "Ca3Cu4Zn2", "space_group": "C2/m", "property": "Bader charges", "method": {"name": "r²SCAN, with Bader's analysis of the density", "program": "our DFT code", "known_error": "In our tests on over 100 crystals, our DFT code's and VASP's mean charges of an element differed by 0.01 e in the median, and by about 0.3 e at most, in perchlorates, where our DFT code's match a calculation with all the electrons."}, "notes": ["Sites are numbered by element in the order of the structure's list, and are given only where an element's atoms differ by 0.05 e or more.", "A Bader charge is not an oxidation state: in a salt it's usually smaller, and in an alloy it also counts how the atoms share the space.", "Our own script averages the atoms' charges, and gives any maximum of the density on a bond between two like atoms of a non-metal or metalloid to those atoms.", "Electrons between the atoms, as in an electride, count as an atom's unless the density has a maximum there."], "structure": {"cell": {"a": 10.313, "b": 4.248, "c": 8.266, "beta": 102.03}, "sites": [["Ca", "2a", 0, 0, 0], ["Ca", "4i", 0.3777, 0, 0.6197], ["Cu", "4i", 0.087, 0, 0.6368], ["Cu", "4i", 0.2561, 0, 0.917], ["Zn", "4i", 0.3165, 0, 0.2237]], "relaxed_in": "r²SCAN", "starting_structure": "a calculated one from the Open Quantum Materials Database"}, "values": {"mean_charges_e": {"Ca": 1.34, "Cu": -0.77, "Zn": -0.47}, "charges_of_unlike_sites_e": {"Ca1": 1.37, "Ca2": 1.32, "Cu1": -0.88, "Cu2": -0.65}, "mean_basin_volumes_Å3": {"Ca": 15.3, "Cu": 21.8, "Zn": 22.1}}, "ground_state": {"method": "r²SCAN", "program": "our DFT code", "energy_above_hull_meV_per_atom": 0, "magnetic_order": "none"}, "run_times": {"this_property": ["Our DFT code, r²SCAN single point with Bader charges (9 atoms, 480 k-points): 14 s on 16 vCPUs (AMD EPYC)."]}}